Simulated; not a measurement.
{"formula": "Y2Ir3AuGa4", "space_group": "P-4m2", "property": "relaxed structure and formation energy", "method": {"name": "r²SCAN", "program": "dft", "known_error": "On alloys and other crystals with few anions or none in our tests, it missed measured formation enthalpies by 0.05 eV per atom and volumes by 1.5% on average. Its competing phases and elements may have used any of our builds. Put on one zero, their energies agreed within 0.13 meV per atom in nine of ten, but about one magnetic run in fifty ended in another state."}, "notes": ["A learned potential took the relaxation's first steps, and DFT finished it. No distortion of lower symmetry was looked for, except any that an order of spins or orbitals brings, so the crystal may be unstable against one.", "The values with spin–orbit coupling rest on a further run, with no atom moved. All the others leave it out.", "The hull is built from a list of measured and predicted phases of these elements, in the same method. Most of those were relaxed by a learned potential and then loosely by DFT, which in a few left the potential's cell as it was.", "In our tests the cohesive energies of 22 transition metals missed by 0.4 eV per atom on average, and a compound carries its elements' errors in proportion.", "The states at the Fermi level are averaged over about 0.1 eV.", "A label such as Ir1 counts that element's sites, in the structure's order.", "The formation energy is relative to hcp Y (ferromagnetic in r²SCAN, unlike the real metal; the moments lower that metal by about 40 meV per Y atom), fcc Ir, fcc Au and α-Ga.", "Our list of phases has no other structure of this formula, so none was compared."], "structure": {"cell": {"a": 4.087, "c": 10.871}, "sites": [["Y", "2g", 0, 0.5, 0.2588], ["Ir", "1a", 0, 0, 0], ["Ir", "2g", 0, 0.5, 0.6368], ["Au", "1b", 0.5, 0.5, 0], ["Ga", "1c", 0.5, 0.5, 0.5], ["Ga", "1d", 0, 0, 0.5], ["Ga", "2g", 0, 0.5, 0.862]], "relaxed_in": "r²SCAN", "before_relaxation": {"source": "a calculated one from the Alexandria database", "space_group": "P-4m2", "cell": {"a": 4.105, "c": 11.055}, "sites": [["Y", "2g", 0, 0.5, 0.2593], ["Ir", "1a", 0, 0, 0], ["Ir", "2g", 0, 0.5, 0.6378], ["Au", "1b", 0.5, 0.5, 0], ["Ga", "1c", 0.5, 0.5, 0.5], ["Ga", "1d", 0, 0, 0.5], ["Ga", "2g", 0, 0.5, 0.861]]}}, "values": {"formation_energy_eV_per_atom": -0.743, "energy_above_hull_meV_per_atom": 68, "cohesive_energy_eV_per_atom": 5.18, "band_gap_eV": 0.0, "states_at_fermi_level_per_eV_per_atom": 0.48, "unenhanced_sommerfeld_coefficient_mJ_per_K2_per_mol_of_atoms": 1.13, "density_g_per_cm3": 11.25, "volume_Å3_per_atom": 18.16, "magnetic_order": "none", "formation_energy_with_spin_orbit_eV_per_atom": -0.74, "band_gap_with_spin_orbit_eV": 0.0, "states_at_fermi_level_with_spin_orbit_per_eV_per_atom": 0.49, "dimensions_of_bonding": 3, "is_polar": false, "nearest_neighbours_Å": {"Ir–Ga": 2.45, "Au–Ga": 2.53, "Y–Ir": 3.1}, "neighbours": {"Y": "6 Ir (4 at 3.10 and 2 at 3.48 Å), 8 Ga (4 at 3.17 and 4 at 3.32 Å) and 2 Au at 3.48 Å", "Ir1": "4 Ga at 2.53 Å, 4 Au at 2.89 Å and 4 Y at 3.48 Å [distorted cuboctahedron]", "Ir2": "5 Ga (1 at 2.45 and 4 at 2.53 Å) and 4 Y at 3.10 Å", "Au": "4 Ga at 2.53 Å, 4 Ir at 2.89 Å and 4 Y at 3.48 Å [distorted cuboctahedron]", "Ga1 and Ga2": "4 Ir at 2.53 Å, 4 Ga at 2.89 Å and 4 Y at 3.32 Å [distorted cuboctahedron]", "Ga3": "3 Ir (1 at 2.45 and 2 at 2.53 Å), 2 Au at 2.53 Å and 4 Y at 3.17 Å"}, "lowest_mixture_of_other_formulas": [{"formula": "Y2Ir3Ga5", "space_group": "Ibam", "share_of_atoms": 0.55, "formation_energy_eV_per_atom": -0.843, "structure_is_from": "Alexandria"}, {"formula": "Y4Ir9Ga5", "space_group": "R-3m", "share_of_atoms": 0.18, "formation_energy_eV_per_atom": -0.817, "structure_is_from": "our own calculations"}, {"formula": "YAu2", "space_group": "I4/mmm", "share_of_atoms": 0.15, "formation_energy_eV_per_atom": -0.919, "structure_is_from": "the Materials Project"}, {"formula": "Ir3Ga5", "space_group": "P-4n2", "share_of_atoms": 0.12, "formation_energy_eV_per_atom": -0.517, "structure_is_from": "the Materials Project"}], "energy_above_that_mixture_meV_per_atom": 68}, "notes_on_the_results": {"notes": ["No lower state came from starting with parallel or opposed spins."]}, "run_times": {"relaxation_and_ground_state": ["The learned potential PET-MAD, first guess at the structure, which DFT may not use (10 atoms): 17 s on 4 vCPUs (Intel Xeon).", "r²SCAN single point, 9 runs (10 atoms): from 16 s (216 k-points, light settings) to 33 s (486 k-points) on 4 vCPUs (Intel Xeon), summing to 3.5 min.", "r²SCAN single point, 3 runs (20 atoms, spin-polarised, light settings): from 12 s (98 k-points) to 23 s (108 k-points) on 16 vCPUs (AMD EPYC), summing to 53 s.", "r²SCAN relaxation (10 atoms, 200 k-points, 6 steps): 59 s on 4 vCPUs (Intel Xeon).", "r²SCAN single point with band energies (10 atoms, 256 k-points, bands at 126 k-points): 25 s on 16 vCPUs (Intel Xeon).", "r²SCAN single point with density of states (10 atoms, 147 k-points, 1,176-point k-mesh for the density of states): 41 s on 4 vCPUs (Intel Xeon).", "r²SCAN+SOC single point with density of states (10 atoms, 147 k-points, 1,176-point k-mesh for the density of states): 65 s on 16 vCPUs (Intel Xeon).", "Together these used 60 vCPU-minutes."]}}